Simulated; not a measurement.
{"material": "amorphous Sc₀.₆La₀.₄O₁.₅ on 4H-SiC", "family": "amorphous insulators on GaN and silicon carbide", "design": {"channel": "4H-SiC", "host": "Sc", "guest": "La", "share": 0.4, "nitrogen": 0}, "what": "one periodic stack of amorphous Sc₀.₆La₀.₄O₁.₅ and 4H-SiC(0001), with two interfaces", "formula": "La15Sc23C120H24O69Si120", "method": "Quenched from the melt with the learned potential PET-MAD, and partly relaxed in r²SCAN with the channel's inner planes held. The barriers use this stack's line-up, HSE06 edges for the channel, and dielectric-dependent PBE0 edges for the vibrating glass. The channel is two mirrored halves, whose backs are capped with hydrogen and face each other across a gap.", "check_against_measurements": {"summary": "Barriers for holes were compared with 18 photoemission values from three groups, mostly of simple oxides on GaN. A change of insulator within one group's values was 0.63 eV off, against 1.03 eV for predicting no change, but among the metal oxides alone it was hardly better than predicting no change. Barriers for electrons failed the same check (1.6 eV off, no better than no change), and oxynitrides, the interface's own dipole and the other properties are unchecked.", "properties": {"barrier for holes": {"bar": "missed, with an error in a change of 0.63 eV, where 0.5 was allowed and predicting no change gives 1.03", "least_change_taken_as_resolved": "0.65 eV"}}, "failed": {"barrier for electrons": "an error in a change of 1.63 eV, against a bar of 0.50 and 1.60 for predicting no change"}}, "known_limit": "Against 12 measured cases on GaN and SiC, ten of this method's conduction edges were within about 0.8 eV, as often high as low. MgO's was about 3 eV too low, and that of an oxide of Al and Ti 1.5 eV too high. So a change in the barrier for electrons between insulators was no better than predicting none.", "caveats": ["By our own rule, a cell is partly crystallised if its cations' strongest Bragg peak is over half a perfect crystal's. Glassy ones have 0.15 to 0.4 of it, and some lie between.", "The hybrid's gaps of these glasses can miss those of real films by about 2 eV either way. Silica's is 9.9 eV against a measured 8.9 (Afanas'ev and Stesmans, 2000), and MgO's barriers on GaN are 2.3 eV for holes and 0.1 for electrons, against a measured 1.2 and 2.8 (Supardan and colleagues, 2019)."], "quench_ps": 13.8, "partly_crystallised": false, "strongest_bragg_peak_of_the_cations": 0.217, "barriers_ev": {"electrons": 1.483, "holes": 1.002}, "r2scan_gap_at_one_k_point_ev": 1.714, "largest_force_left_ev_angstrom": 0.044, "structure_from_learned_potential": {"lattice_angstrom": [[9.228, 5.328, 0.0], [-9.228, 5.328, 0.0], [0.0, 0.0, 45.55]], "sites_fractional": [["Si", 0.0047, 0.5001, 0.6021], ["Si", 0.1708, 0.8339, 0.6014], ["Si", 0.0037, 0.0035, 0.6022], ["Si", 0.1689, 0.3355, 0.603], ["Si", 0.3379, 0.6687, 0.6019], ["Si", 0.3353, 0.166, 0.6018], ["Si", 0.5056, 0.5017, 0.6025], ["Si", 0.6701, 0.8373, 0.6017], ["Si", 0.5033, 0.0039, 0.6026], ["Si", 0.6703, 0.3346, 0.5981], ["Si", 0.8364, 0.6711, 0.6023], ["Si", 0.8382, 0.1701, 0.6024], ["C", 0.1688, 0.6671, 0.5876], ["C", 0.3359, 0.001, 0.5877], ["C", 0.17, 0.169, 0.5882], ["C", 0.3373, 0.5003, 0.5886], ["C", 0.5037, 0.8373, 0.5881], ["C", 0.5012, 0.3334, 0.5876], ["C", 0.6695, 0.6693, 0.5879], ["C", 0.8371, 0.0032, 0.588], ["C", 0.6709, 0.1674, 0.5876], ["C", 0.8382, 0.5042, 0.5883], ["C", 0.0037, 0.836, 0.5882], ["C", 0.0029, 0.3346, 0.5878], ["Si", 0.1669, 0.6666, 0.5465], ["Si", 0.3335, 0.9999, 0.5465], ["Si", 0.1671, 0.1671, 0.5468], ["Si", 0.3339, 0.4998, 0.547], ["Si", 0.5005, 0.8341, 0.5467], ["Si", 0.4999, 0.3332, 0.5461], ["Si", 0.6669, 0.6672, 0.5466], ["Si", 0.8341, 0.0007, 0.5466], ["Si", 0.6674, 0.1665, 0.5462], ["Si", 0.8342, 0.5008, 0.5464], ["Si", 0.0005, 0.8339, 0.5467], ["Si", 0.0007, 0.3334, 0.5466], ["C", 0.1667, 0.5, 0.5327], ["C", 0.3333, 0.8333, 0.5327], ["C", 0.1667, 1.0, 0.5327], ["C", 0.3333, 0.3333, 0.5327], ["C", 0.5, 0.6667, 0.5327], ["C", 0.5, 0.1667, 0.5327], ["C", 0.6667, 0.5, 0.5327], ["C", 0.8333, 0.8333, 0.5327], ["C", 0.6667, 1.0, 0.5327], ["C", 0.8333, 0.3333, 0.5327], ["C", 0.0, 0.6667, 0.5327], ["C", 0.0, 0.1667, 0.5327], ["Si", 0.1667, 0.5, 0.4911], ["Si", 0.3333, 0.8333, 0.4911], ["Si", 0.1667, 1.0, 0.4911], ["Si", 0.3333, 0.3333, 0.4911], ["Si", 0.5, 0.6667, 0.4911], ["Si", 0.5, 0.1667, 0.4911], ["Si", 0.6667, 0.5, 0.4911], ["Si", 0.8333, 0.8333, 0.4911], ["Si", 0.6667, 1.0, 0.4911], ["Si", 0.8333, 0.3333, 0.4911], ["Si", 0.0, 0.6667, 0.4911], ["Si", 0.0, 0.1667, 0.4911], ["C", 0.1667, 0.6667, 0.4772], ["C", 0.3333, 0.0, 0.4772], ["C", 0.1667, 0.1667, 0.4772], ["C", 0.3333, 0.5, 0.4772], ["C", 0.5, 0.8333, 0.4772], ["C", 0.5, 0.3333, 0.4772], ["C", 0.6667, 0.6667, 0.4772], ["C", 0.8333, 0.0, 0.4772], ["C", 0.6667, 0.1667, 0.4772], ["C", 0.8333, 0.5, 0.4772], ["C", 0.0, 0.8333, 0.4772], ["C", 0.0, 0.3333, 0.4772], ["Si", 0.1667, 0.6667, 0.4358], ["Si", 0.3333, 0.0, 0.4358], ["Si", 0.1667, 0.1667, 0.4358], ["Si", 0.3333, 0.5, 0.4358], ["Si", 0.5, 0.8333, 0.4358], ["Si", 0.5, 0.3333, 0.4358], ["Si", 0.6667, 0.6667, 0.4358], ["Si", 0.8333, 0.0, 0.4358], ["Si", 0.6667, 0.1667, 0.4358], ["Si", 0.8333, 0.5, 0.4358], ["Si", 0.0, 0.8333, 0.4358], ["Si", 0.0, 0.3333, 0.4358], ["C", 1.0, 0.5, 0.4221], ["C", 0.1667, 0.8333, 0.4221], ["C", 0.0, 0.0, 0.4221], ["C", 0.1667, 0.3333, 0.4221], ["C", 0.3333, 0.6667, 0.4221], ["C", 0.3333, 0.1667, 0.4221], ["C", 0.5, 0.5, 0.4221], ["C", 0.6667, 0.8333, 0.4221], ["C", 0.5, 1.0, 0.4221], ["C", 0.6667, 0.3333, 0.4221], ["C", 0.8333, 0.6667, 0.4221], ["C", 0.8333, 0.1667, 0.4221], ["Si", 1.0, 0.5, 0.3805], ["Si", 0.1667, 0.8333, 0.3805], ["Si", 0.0, 0.0, 0.3805], ["Si", 0.1667, 0.3333, 0.3805], ["Si", 0.3333, 0.6667, 0.3805], ["Si", 0.3333, 0.1667, 0.3805], ["Si", 0.5, 0.5, 0.3805], ["Si", 0.6667, 0.8333, 0.3805], ["Si", 0.5, 1.0, 0.3805], ["Si", 0.6667, 0.3333, 0.3805], ["Si", 0.8333, 0.6667, 0.3805], ["Si", 0.8333, 0.1667, 0.3805], ["C", 0.1667, 0.6667, 0.3667], ["C", 0.3333, 0.0, 0.3667], ["C", 0.1667, 0.1667, 0.3667], ["C", 0.3333, 0.5, 0.3667], ["C", 0.5, 0.8333, 0.3667], ["C", 0.5, 0.3333, 0.3667], ["C", 0.6667, 0.6667, 0.3667], ["C", 0.8333, 0.0, 0.3667], ["C", 0.6667, 0.1667, 0.3667], ["C", 0.8333, 0.5, 0.3667], ["C", 0.0, 0.8333, 0.3667], ["C", 0.0, 0.3333, 0.3667], ["H", 0.1667, 0.6667, 0.3432], ["H", 0.3333, 0.0, 0.3432], ["H", 0.1667, 0.1667, 0.3432], ["H", 0.3333, 0.5, 0.3432], ["H", 0.5, 0.8333, 0.3432], ["H", 0.5, 0.3333, 0.3432], ["H", 0.6667, 0.6667, 0.3432], ["H", 0.8333, 0.0, 0.3432], ["H", 0.6667, 0.1667, 0.3432], ["H", 0.8333, 0.5, 0.3432], ["H", 0.0, 0.8333, 0.3432], ["H", 0.0, 0.3333, 0.3432], ["Si", 0.9977, 0.5022, 0.0009], ["Si", 0.1664, 0.8387, 0.0011], ["Si", 0.9973, 0.0007, 0.9993], ["Si", 0.1661, 0.336, 0.0023], ["Si", 0.3295, 0.6698, 0.9997], ["Si", 0.3326, 0.1724, 0.9985], ["Si", 0.4982, 0.5046, 0.9994], ["Si", 0.6632, 0.8348, 0.9991], ["Si", 0.4986, 0.0031, 0.9985], ["Si", 0.6658, 0.3342, 0.9977], ["Si", 0.8287, 0.6678, 0.9995], ["Si", 0.8372, 0.1703, 0.9987], ["C", 0.165, 0.6699, 0.0142], ["C", 0.3337, 0.0056, 0.0134], ["C", 0.1651, 0.1675, 0.0137], ["C", 0.333, 0.5047, 0.0141], ["C", 0.4974, 0.8356, 0.0133], ["C", 0.4998, 0.3369, 0.0127], ["C", 0.6643, 0.6695, 0.0138], ["C", 0.8313, 0.0012, 0.0131], ["C", 0.6676, 0.1685, 0.0125], ["C", 0.8301, 0.5008, 0.0135], ["C", 0.9975, 0.8346, 0.014], ["C", 0.9989, 0.3362, 0.0144], ["Si", 0.1665, 0.6673, 0.0555], ["Si", 0.3338, 0.0014, 0.055], ["Si", 0.1665, 0.1667, 0.0552], ["Si", 0.3332, 0.5007, 0.0554], ["Si", 0.4997, 0.8339, 0.0549], ["Si", 0.5003, 0.3339, 0.0546], ["Si", 0.6663, 0.6672, 0.0551], ["Si", 0.8327, 0.0, 0.0548], ["Si", 0.6669, 0.167, 0.0544], ["Si", 0.8322, 0.4998, 0.055], ["Si", 0.9993, 0.8334, 0.0552], ["Si", 0.9998, 0.3335, 0.0556], ["C", 0.1667, 0.5, 0.069], ["C", 0.3333, 0.8333, 0.069], ["C", 0.1667, 1.0, 0.069], ["C", 0.3333, 0.3333, 0.069], ["C", 0.5, 0.6667, 0.069], ["C", 0.5, 0.1667, 0.069], ["C", 0.6667, 0.5, 0.069], ["C", 0.8333, 0.8333, 0.069], ["C", 0.6667, 1.0, 0.069], ["C", 0.8333, 0.3333, 0.069], ["C", 0.0, 0.6667, 0.069], ["C", 0.0, 0.1667, 0.069], ["Si", 0.1667, 0.5, 0.1106], ["Si", 0.3333, 0.8333, 0.1106], ["Si", 0.1667, 1.0, 0.1106], ["Si", 0.3333, 0.3333, 0.1106], ["Si", 0.5, 0.6667, 0.1106], ["Si", 0.5, 0.1667, 0.1106], ["Si", 0.6667, 0.5, 0.1106], ["Si", 0.8333, 0.8333, 0.1106], ["Si", 0.6667, 1.0, 0.1106], ["Si", 0.8333, 0.3333, 0.1106], ["Si", 0.0, 0.6667, 0.1106], ["Si", 0.0, 0.1667, 0.1106], ["C", 0.1667, 0.6667, 0.1244], ["C", 0.3333, 0.0, 0.1244], ["C", 0.1667, 0.1667, 0.1244], ["C", 0.3333, 0.5, 0.1244], ["C", 0.5, 0.8333, 0.1244], ["C", 0.5, 0.3333, 0.1244], ["C", 0.6667, 0.6667, 0.1244], ["C", 0.8333, 0.0, 0.1244], ["C", 0.6667, 0.1667, 0.1244], ["C", 0.8333, 0.5, 0.1244], ["C", 0.0, 0.8333, 0.1244], ["C", 0.0, 0.3333, 0.1244], ["Si", 0.1667, 0.6667, 0.1658], ["Si", 0.3333, 0.0, 0.1658], ["Si", 0.1667, 0.1667, 0.1658], ["Si", 0.3333, 0.5, 0.1658], ["Si", 0.5, 0.8333, 0.1658], ["Si", 0.5, 0.3333, 0.1658], ["Si", 0.6667, 0.6667, 0.1658], ["Si", 0.8333, 0.0, 0.1658], ["Si", 0.6667, 0.1667, 0.1658], ["Si", 0.8333, 0.5, 0.1658], ["Si", 0.0, 0.8333, 0.1658], ["Si", 0.0, 0.3333, 0.1658], ["C", 1.0, 0.5, 0.1795], ["C", 0.1667, 0.8333, 0.1795], ["C", 0.0, 0.0, 0.1795], ["C", 0.1667, 0.3333, 0.1795], ["C", 0.3333, 0.6667, 0.1795], ["C", 0.3333, 0.1667, 0.1795], ["C", 0.5, 0.5, 0.1795], ["C", 0.6667, 0.8333, 0.1795], ["C", 0.5, 1.0, 0.1795], ["C", 0.6667, 0.3333, 0.1795], ["C", 0.8333, 0.6667, 0.1795], ["C", 0.8333, 0.1667, 0.1795], ["Si", 1.0, 0.5, 0.2211], ["Si", 0.1667, 0.8333, 0.2211], ["Si", 0.0, 0.0, 0.2211], ["Si", 0.1667, 0.3333, 0.2211], ["Si", 0.3333, 0.6667, 0.2211], ["Si", 0.3333, 0.1667, 0.2211], ["Si", 0.5, 0.5, 0.2211], ["Si", 0.6667, 0.8333, 0.2211], ["Si", 0.5, 1.0, 0.2211], ["Si", 0.6667, 0.3333, 0.2211], ["Si", 0.8333, 0.6667, 0.2211], ["Si", 0.8333, 0.1667, 0.2211], ["C", 0.1667, 0.6667, 0.235], ["C", 0.3333, 0.0, 0.235], ["C", 0.1667, 0.1667, 0.235], ["C", 0.3333, 0.5, 0.235], ["C", 0.5, 0.8333, 0.235], ["C", 0.5, 0.3333, 0.235], ["C", 0.6667, 0.6667, 0.235], ["C", 0.8333, 0.0, 0.235], ["C", 0.6667, 0.1667, 0.235], ["C", 0.8333, 0.5, 0.235], ["C", 0.0, 0.8333, 0.235], ["C", 0.0, 0.3333, 0.235], ["H", 0.1667, 0.6667, 0.2584], ["H", 0.3333, 0.0, 0.2584], ["H", 0.1667, 0.1667, 0.2584], ["H", 0.3333, 0.5, 0.2584], ["H", 0.5, 0.8333, 0.2584], ["H", 0.5, 0.3333, 0.2584], ["H", 0.6667, 0.6667, 0.2584], ["H", 0.8333, 0.0, 0.2584], ["H", 0.6667, 0.1667, 0.2584], ["H", 0.8333, 0.5, 0.2584], ["H", 0.0, 0.8333, 0.2584], ["H", 0.0, 0.3333, 0.2584], ["La", 0.2943, 0.1175, 0.8548], ["Sc", 0.9804, 0.3394, 0.6707], ["O", 0.9576, 0.7018, 0.7411], ["O", 0.3399, 0.1667, 0.6379], ["O", 0.6094, 0.1353, 0.8346], ["La", 0.106, 0.315, 0.7869], ["O", 0.4425, 0.3582, 0.8704], ["O", 0.7928, 0.4209, 0.7471], ["O", 0.7664, 0.0109, 0.8879], ["Sc", 0.9178, 0.0594, 0.7316], ["O", 0.9294, 0.3201, 0.9002], ["O", 0.9717, 0.6198, 0.8575], ["O", 0.5062, 0.0239, 0.6378], ["Sc", 0.809, 0.5759, 0.7755], ["Sc", 0.8238, 0.0074, 0.6665], ["O", 0.8393, 0.6789, 0.638], ["O", 0.0273, 0.6805, 0.6867], ["O", 0.6674, 0.5247, 0.6939], ["O", 0.6119, 0.1056, 0.7672], ["O", 0.6351, 0.5911, 0.7673], ["O", 0.4533, 0.6698, 0.8432], ["O", 0.9969, 0.7679, 0.7971], ["O", 0.8065, 0.3434, 0.691], ["Sc", 0.7348, 0.2208, 0.7321], ["O", 0.2999, 0.0059, 0.9093], ["O", 0.8596, 0.1833, 0.9632], ["O", 0.9992, 0.5047, 0.9651], ["O", 0.0093, 0.4936, 0.6378], ["Sc", 0.4142, 0.0264, 0.7836], ["La", 0.9028, 0.9007, 0.821], ["Sc", 0.8504, 0.5425, 0.7095], ["Sc", 0.4763, 0.6693, 0.9361], ["O", 0.4915, 0.0008, 0.9629], ["La", 0.1071, 0.397, 0.9342], ["O", 0.4846, 0.1251, 0.6979], ["Sc", 0.5204, 0.8483, 0.7083], ["O", 0.5314, 0.6891, 0.6917], ["O", 0.1586, 0.3274, 0.6387], ["La", 0.1813, 0.6749, 0.7352], ["O", 0.2736, 0.8732, 0.8548], ["La", 0.7658, 0.3836, 0.8546], ["O", 0.3719, 0.1606, 0.8069], ["La", 0.4662, 0.503, 0.7261], ["O", 0.1238, 0.1037, 0.7402], ["O", 0.6162, 0.6409, 0.9066], ["La", 0.5139, 0.363, 0.9268], ["O", 0.0447, 0.942, 0.8619], ["La", 0.5013, 0.7124, 0.7913], ["O", 0.4291, 0.7245, 0.743], ["Sc", 0.0514, 0.8965, 0.7587], ["Sc", 0.4578, 0.5462, 0.8755], ["O", 0.3831, 0.8457, 0.8019], ["O", 0.9151, 0.2992, 0.8243], ["O", 0.9983, 0.999, 0.9638], ["O", 0.6541, 0.8278, 0.9632], ["La", 0.5206, 0.9085, 0.8586], ["Sc", 0.1867, 0.1911, 0.6666], ["Sc", 0.3298, 0.8579, 0.9329], ["Sc", 0.1624, 0.0431, 0.9338], ["O", 0.4554, 0.2895, 0.7498], ["O", 0.1749, 0.8324, 0.6377], ["La", 0.6947, 0.1458, 0.9265], ["Sc", 0.6649, 0.6749, 0.6644], ["O", 0.9011, 0.2119, 0.7532], ["O", 0.6949, 0.4499, 0.8102], ["O", 0.2638, 0.9424, 0.7511], ["O", 0.7026, 0.9407, 0.8181], ["O", 0.3323, 0.8162, 0.6911], ["O", 0.0783, 0.1465, 0.8229], ["Sc", 0.999, 0.6729, 0.9432], ["O", 0.6606, 0.3272, 0.962], ["O", 0.326, 0.1798, 0.9626], ["O", 0.4861, 0.842, 0.9121], ["O", 0.6801, 0.8443, 0.6376], ["O", 0.3587, 0.4496, 0.7872], ["O", 0.1841, 0.0071, 0.6854], ["Sc", 0.0069, 0.8351, 0.6666], ["O", 0.8397, 0.1722, 0.6384], ["Sc", 0.1833, 0.6509, 0.6638], ["O", 0.3226, 0.6687, 0.9636], ["La", 0.8127, 0.869, 0.9231], ["O", 0.3546, 0.3025, 0.6934], ["O", 0.4894, 0.5128, 0.9638], ["Sc", 0.3175, 0.1337, 0.7232], ["O", 0.1448, 0.5521, 0.7789], ["O", 0.5279, 0.4993, 0.6377], ["O", 0.3267, 0.5082, 0.9096], ["O", 0.1464, 0.6854, 0.9143], ["La", 0.9813, 0.1819, 0.8691], ["Sc", 0.0972, 0.796, 0.8819], ["O", 0.1151, 0.1725, 0.9104], ["Sc", 0.4911, 0.3661, 0.7901], ["O", 0.136, 0.4999, 0.6949], ["La", 0.5808, 0.3172, 0.6656], ["O", 0.0067, 0.0077, 0.6383], ["O", 0.3359, 0.6705, 0.6367], ["O", 0.9976, 0.829, 0.9174], ["O", 0.8452, 0.8488, 0.686], ["O", 0.8268, 0.6677, 0.9639], ["O", 0.7242, 0.0246, 0.7069], ["La", 0.143, 0.6825, 0.8197], ["O", 0.8825, 0.9279, 0.7672], ["Sc", 0.7383, 0.1349, 0.8039], ["Sc", 0.349, 0.9824, 0.6673], ["O", 0.0012, 0.1701, 0.6876], ["O", 0.1675, 0.8414, 0.9649], ["O", 0.6372, 0.2838, 0.8989]]}, "structure_after_r2scan": {"lattice_angstrom": [[9.228, 5.328, 0.0], [-9.228, 5.328, 0.0], [0.0, 0.0, 45.55]], "sites_fractional": [["Si", 0.006, 0.4973, 0.6022], ["Si", 0.1706, 0.8312, 0.6015], ["Si", 0.0038, 0.0013, 0.6023], ["Si", 0.1695, 0.3334, 0.6034], ["Si", 0.3378, 0.6671, 0.6024], ["Si", 0.3332, 0.1623, 0.602], ["Si", 0.5066, 0.5008, 0.6027], ["Si", 0.6698, 0.8349, 0.6021], ["Si", 0.5016, 0.0021, 0.6028], ["Si", 0.6708, 0.3337, 0.5925], ["Si", 0.8367, 0.6709, 0.6021], ["Si", 0.8396, 0.1673, 0.6024], ["C", 0.1687, 0.6649, 0.5877], ["C", 0.3353, 0.9989, 0.5877], ["C", 0.17, 0.1675, 0.5883], ["C", 0.338, 0.499, 0.589], ["C", 0.5038, 0.8364, 0.5886], ["C", 0.5012, 0.3311, 0.5878], ["C", 0.6695, 0.6677, 0.5879], ["C", 0.8367, 0.0007, 0.5881], ["C", 0.6712, 0.1663, 0.5879], ["C", 0.8385, 0.5025, 0.5886], ["C", 0.0042, 0.8344, 0.5882], ["C", 0.0033, 0.3324, 0.5878], ["Si", 0.1672, 0.6661, 0.5467], ["Si", 0.3328, 0.9989, 0.5466], ["Si", 0.1667, 0.1664, 0.5469], ["Si", 0.3341, 0.5, 0.5473], ["Si", 0.5001, 0.8336, 0.5471], ["Si", 0.499, 0.3327, 0.5456], ["Si", 0.6668, 0.6675, 0.5467], ["Si", 0.8344, 0.0002, 0.5468], ["Si", 0.6673, 0.1655, 0.5456], ["Si", 0.8351, 0.5014, 0.5457], ["Si", 0.0007, 0.8341, 0.5468], ["Si", 0.0014, 0.333, 0.5467], ["C", 0.1667, 0.5, 0.5327], ["C", 0.3333, 0.8333, 0.5327], ["C", 0.1667, 1.0, 0.5327], ["C", 0.3333, 0.3333, 0.5327], ["C", 0.5, 0.6667, 0.5327], ["C", 0.5, 0.1667, 0.5327], ["C", 0.6667, 0.5, 0.5327], ["C", 0.8333, 0.8333, 0.5327], ["C", 0.6667, 1.0, 0.5327], ["C", 0.8333, 0.3333, 0.5327], ["C", 0.0, 0.6667, 0.5327], ["C", 0.0, 0.1667, 0.5327], ["Si", 0.1667, 0.5, 0.4911], ["Si", 0.3333, 0.8333, 0.4911], ["Si", 0.1667, 1.0, 0.4911], ["Si", 0.3333, 0.3333, 0.4911], ["Si", 0.5, 0.6667, 0.4911], ["Si", 0.5, 0.1667, 0.4911], ["Si", 0.6667, 0.5, 0.4911], ["Si", 0.8333, 0.8333, 0.4911], ["Si", 0.6667, 1.0, 0.4911], ["Si", 0.8333, 0.3333, 0.4911], ["Si", 0.0, 0.6667, 0.4911], ["Si", 0.0, 0.1667, 0.4911], ["C", 0.1667, 0.6667, 0.4772], ["C", 0.3333, 0.0, 0.4772], ["C", 0.1667, 0.1667, 0.4772], ["C", 0.3333, 0.5, 0.4772], ["C", 0.5, 0.8333, 0.4772], ["C", 0.5, 0.3333, 0.4772], ["C", 0.6667, 0.6667, 0.4772], ["C", 0.8333, 0.0, 0.4772], ["C", 0.6667, 0.1667, 0.4772], ["C", 0.8333, 0.5, 0.4772], ["C", 0.0, 0.8333, 0.4772], ["C", 0.0, 0.3333, 0.4772], ["Si", 0.1667, 0.6667, 0.4358], ["Si", 0.3333, 0.0, 0.4358], ["Si", 0.1667, 0.1667, 0.4358], ["Si", 0.3333, 0.5, 0.4358], ["Si", 0.5, 0.8333, 0.4358], ["Si", 0.5, 0.3333, 0.4358], ["Si", 0.6667, 0.6667, 0.4358], ["Si", 0.8333, 0.0, 0.4358], ["Si", 0.6667, 0.1667, 0.4358], ["Si", 0.8333, 0.5, 0.4358], ["Si", 0.0, 0.8333, 0.4358], ["Si", 0.0, 0.3333, 0.4358], ["C", 1.0, 0.5, 0.4221], ["C", 0.1667, 0.8333, 0.4221], ["C", 0.0, 0.0, 0.4221], ["C", 0.1667, 0.3333, 0.4221], ["C", 0.3333, 0.6667, 0.4221], ["C", 0.3333, 0.1667, 0.4221], ["C", 0.5, 0.5, 0.4221], ["C", 0.6667, 0.8333, 0.4221], ["C", 0.5, 1.0, 0.4221], ["C", 0.6667, 0.3333, 0.4221], ["C", 0.8333, 0.6667, 0.4221], ["C", 0.8333, 0.1667, 0.4221], ["Si", 1.0, 0.5, 0.3805], ["Si", 0.1667, 0.8333, 0.3805], ["Si", 0.0, 0.0, 0.3805], ["Si", 0.1667, 0.3333, 0.3805], ["Si", 0.3333, 0.6667, 0.3805], ["Si", 0.3333, 0.1667, 0.3805], ["Si", 0.5, 0.5, 0.3805], ["Si", 0.6667, 0.8333, 0.3805], ["Si", 0.5, 1.0, 0.3805], ["Si", 0.6667, 0.3333, 0.3805], ["Si", 0.8333, 0.6667, 0.3805], ["Si", 0.8333, 0.1667, 0.3805], ["C", 0.1667, 0.6667, 0.3667], ["C", 0.3333, 0.0, 0.3667], ["C", 0.1667, 0.1667, 0.3667], ["C", 0.3333, 0.5, 0.3667], ["C", 0.5, 0.8333, 0.3667], ["C", 0.5, 0.3333, 0.3667], ["C", 0.6667, 0.6667, 0.3667], ["C", 0.8333, 0.0, 0.3667], ["C", 0.6667, 0.1667, 0.3667], ["C", 0.8333, 0.5, 0.3667], ["C", 0.0, 0.8333, 0.3667], ["C", 0.0, 0.3333, 0.3667], ["H", 0.1667, 0.6667, 0.3432], ["H", 0.3333, 0.0, 0.3432], ["H", 0.1667, 0.1667, 0.3432], ["H", 0.3333, 0.5, 0.3432], ["H", 0.5, 0.8333, 0.3432], ["H", 0.5, 0.3333, 0.3432], ["H", 0.6667, 0.6667, 0.3432], ["H", 0.8333, 0.0, 0.3432], ["H", 0.6667, 0.1667, 0.3432], ["H", 0.8333, 0.5, 0.3432], ["H", 0.0, 0.8333, 0.3432], ["H", 0.0, 0.3333, 0.3432], ["Si", 0.9956, 0.5005, 0.001], ["Si", 0.1638, 0.8353, 0.0013], ["Si", 0.9918, 0.9944, 0.9993], ["Si", 0.1644, 0.3321, 0.0086], ["Si", 0.327, 0.6684, 0.9998], ["Si", 0.3313, 0.1683, 0.9984], ["Si", 0.4973, 0.4996, 0.9991], ["Si", 0.6599, 0.8302, 0.999], ["Si", 0.496, 0.9993, 0.9987], ["Si", 0.6633, 0.3302, 0.9973], ["Si", 0.8259, 0.664, 0.9998], ["Si", 0.8331, 0.1651, 0.9983], ["C", 0.1627, 0.667, 0.0144], ["C", 0.3314, 0.0025, 0.0134], ["C", 0.1623, 0.1633, 0.0135], ["C", 0.3309, 0.5013, 0.0137], ["C", 0.4953, 0.8324, 0.0134], ["C", 0.4976, 0.3331, 0.0126], ["C", 0.6614, 0.6655, 0.0137], ["C", 0.8283, 0.9977, 0.013], ["C", 0.6657, 0.1654, 0.0124], ["C", 0.8278, 0.4972, 0.0135], ["C", 0.9953, 0.8314, 0.0141], ["C", 0.9971, 0.3328, 0.014], ["Si", 0.1662, 0.6674, 0.0554], ["Si", 0.3338, 0.001, 0.0548], ["Si", 0.166, 0.1651, 0.0558], ["Si", 0.3339, 0.5011, 0.056], ["Si", 0.4994, 0.8337, 0.0548], ["Si", 0.5005, 0.3332, 0.0544], ["Si", 0.6661, 0.6663, 0.0549], ["Si", 0.8314, 0.9987, 0.0546], ["Si", 0.6662, 0.1659, 0.0542], ["Si", 0.8318, 0.4995, 0.0548], ["Si", 0.9985, 0.8325, 0.0551], ["Si", 0.9987, 0.333, 0.0562], ["C", 0.1667, 0.5, 0.069], ["C", 0.3333, 0.8333, 0.069], ["C", 0.1667, 1.0, 0.069], ["C", 0.3333, 0.3333, 0.069], ["C", 0.5, 0.6667, 0.069], ["C", 0.5, 0.1667, 0.069], ["C", 0.6667, 0.5, 0.069], ["C", 0.8333, 0.8333, 0.069], ["C", 0.6667, 1.0, 0.069], ["C", 0.8333, 0.3333, 0.069], ["C", 0.0, 0.6667, 0.069], ["C", 0.0, 0.1667, 0.069], ["Si", 0.1667, 0.5, 0.1106], ["Si", 0.3333, 0.8333, 0.1106], ["Si", 0.1667, 1.0, 0.1106], ["Si", 0.3333, 0.3333, 0.1106], ["Si", 0.5, 0.6667, 0.1106], ["Si", 0.5, 0.1667, 0.1106], ["Si", 0.6667, 0.5, 0.1106], ["Si", 0.8333, 0.8333, 0.1106], ["Si", 0.6667, 1.0, 0.1106], ["Si", 0.8333, 0.3333, 0.1106], ["Si", 0.0, 0.6667, 0.1106], ["Si", 0.0, 0.1667, 0.1106], ["C", 0.1667, 0.6667, 0.1244], ["C", 0.3333, 0.0, 0.1244], ["C", 0.1667, 0.1667, 0.1244], ["C", 0.3333, 0.5, 0.1244], ["C", 0.5, 0.8333, 0.1244], ["C", 0.5, 0.3333, 0.1244], ["C", 0.6667, 0.6667, 0.1244], ["C", 0.8333, 0.0, 0.1244], ["C", 0.6667, 0.1667, 0.1244], ["C", 0.8333, 0.5, 0.1244], ["C", 0.0, 0.8333, 0.1244], ["C", 0.0, 0.3333, 0.1244], ["Si", 0.1667, 0.6667, 0.1658], ["Si", 0.3333, 0.0, 0.1658], ["Si", 0.1667, 0.1667, 0.1658], ["Si", 0.3333, 0.5, 0.1658], ["Si", 0.5, 0.8333, 0.1658], ["Si", 0.5, 0.3333, 0.1658], ["Si", 0.6667, 0.6667, 0.1658], ["Si", 0.8333, 0.0, 0.1658], ["Si", 0.6667, 0.1667, 0.1658], ["Si", 0.8333, 0.5, 0.1658], ["Si", 0.0, 0.8333, 0.1658], ["Si", 0.0, 0.3333, 0.1658], ["C", 1.0, 0.5, 0.1795], ["C", 0.1667, 0.8333, 0.1795], ["C", 0.0, 0.0, 0.1795], ["C", 0.1667, 0.3333, 0.1795], ["C", 0.3333, 0.6667, 0.1795], ["C", 0.3333, 0.1667, 0.1795], ["C", 0.5, 0.5, 0.1795], ["C", 0.6667, 0.8333, 0.1795], ["C", 0.5, 1.0, 0.1795], ["C", 0.6667, 0.3333, 0.1795], ["C", 0.8333, 0.6667, 0.1795], ["C", 0.8333, 0.1667, 0.1795], ["Si", 1.0, 0.5, 0.2211], ["Si", 0.1667, 0.8333, 0.2211], ["Si", 0.0, 0.0, 0.2211], ["Si", 0.1667, 0.3333, 0.2211], ["Si", 0.3333, 0.6667, 0.2211], ["Si", 0.3333, 0.1667, 0.2211], ["Si", 0.5, 0.5, 0.2211], ["Si", 0.6667, 0.8333, 0.2211], ["Si", 0.5, 1.0, 0.2211], ["Si", 0.6667, 0.3333, 0.2211], ["Si", 0.8333, 0.6667, 0.2211], ["Si", 0.8333, 0.1667, 0.2211], ["C", 0.1667, 0.6667, 0.235], ["C", 0.3333, 0.0, 0.235], ["C", 0.1667, 0.1667, 0.235], ["C", 0.3333, 0.5, 0.235], ["C", 0.5, 0.8333, 0.235], ["C", 0.5, 0.3333, 0.235], ["C", 0.6667, 0.6667, 0.235], ["C", 0.8333, 0.0, 0.235], ["C", 0.6667, 0.1667, 0.235], ["C", 0.8333, 0.5, 0.235], ["C", 0.0, 0.8333, 0.235], ["C", 0.0, 0.3333, 0.235], ["H", 0.1667, 0.6667, 0.2584], ["H", 0.3333, 0.0, 0.2584], ["H", 0.1667, 0.1667, 0.2584], ["H", 0.3333, 0.5, 0.2584], ["H", 0.5, 0.8333, 0.2584], ["H", 0.5, 0.3333, 0.2584], ["H", 0.6667, 0.6667, 0.2584], ["H", 0.8333, 0.0, 0.2584], ["H", 0.6667, 0.1667, 0.2584], ["H", 0.8333, 0.5, 0.2584], ["H", 0.0, 0.8333, 0.2584], ["H", 0.0, 0.3333, 0.2584], ["La", 0.2835, 0.1026, 0.8537], ["Sc", 0.98, 0.3285, 0.67], ["O", 0.9653, 0.6802, 0.7409], ["O", 0.3385, 0.1641, 0.6379], ["O", 0.6235, 0.1165, 0.8333], ["La", 0.1142, 0.2862, 0.7868], ["O", 0.4162, 0.3377, 0.8732], ["O", 0.7964, 0.4011, 0.7464], ["O", 0.756, 0.9927, 0.8892], ["Sc", 0.9145, 0.0333, 0.7317], ["O", 0.9217, 0.3059, 0.8954], ["O", 0.9732, 0.6047, 0.8577], ["O", 0.5081, 0.029, 0.6379], ["Sc", 0.8177, 0.5552, 0.7754], ["Sc", 0.8239, 0.0004, 0.6667], ["O", 0.8416, 0.6766, 0.6377], ["O", 0.0258, 0.6762, 0.6855], ["O", 0.6772, 0.5153, 0.6937], ["O", 0.6121, 0.085, 0.7667], ["O", 0.6404, 0.57, 0.769], ["O", 0.4161, 0.6485, 0.8445], ["O", 0.0074, 0.7475, 0.7965], ["O", 0.8035, 0.3242, 0.69], ["Sc", 0.7363, 0.1996, 0.7323], ["O", 0.2925, 0.9971, 0.9098], ["O", 0.858, 0.1811, 0.9629], ["O", 0.9964, 0.4987, 0.9654], ["O", 0.0077, 0.4885, 0.6378], ["Sc", 0.4177, 0.0114, 0.7837], ["La", 0.8998, 0.8653, 0.8206], ["Sc", 0.8594, 0.5242, 0.7086], ["Sc", 0.4678, 0.6593, 0.9364], ["O", 0.4867, 0.9945, 0.9631], ["La", 0.0876, 0.391, 0.9302], ["O", 0.4832, 0.1132, 0.6983], ["Sc", 0.5202, 0.8316, 0.7086], ["O", 0.5334, 0.6749, 0.6916], ["O", 0.1582, 0.3233, 0.639], ["La", 0.1888, 0.6601, 0.7376], ["O", 0.2676, 0.8625, 0.8551], ["La", 0.7764, 0.3583, 0.8544], ["O", 0.3859, 0.1478, 0.8082], ["La", 0.4844, 0.4943, 0.7269], ["O", 0.1229, 0.0894, 0.7413], ["O", 0.6016, 0.6254, 0.9059], ["La", 0.5041, 0.3465, 0.9257], ["O", 0.0261, 0.9219, 0.8641], ["La", 0.4917, 0.6853, 0.793], ["O", 0.4355, 0.7056, 0.7434], ["Sc", 0.0539, 0.8754, 0.7586], ["Sc", 0.4369, 0.5289, 0.8759], ["O", 0.3825, 0.8299, 0.802], ["O", 0.9249, 0.2695, 0.8234], ["O", 0.9925, 0.9917, 0.964], ["O", 0.6486, 0.8212, 0.9632], ["La", 0.5173, 0.8962, 0.8582], ["Sc", 0.1897, 0.1865, 0.6671], ["Sc", 0.323, 0.8495, 0.9333], ["Sc", 0.1538, 0.0346, 0.9338], ["O", 0.4546, 0.2745, 0.7507], ["O", 0.176, 0.8288, 0.6378], ["La", 0.6828, 0.125, 0.9262], ["Sc", 0.6687, 0.6659, 0.6644], ["O", 0.8943, 0.1806, 0.7553], ["O", 0.7087, 0.432, 0.8106], ["O", 0.2677, 0.9301, 0.7507], ["O", 0.7016, 0.9106, 0.8186], ["O", 0.3329, 0.8043, 0.6919], ["O", 0.0827, 0.1132, 0.8219], ["Sc", 0.9941, 0.6666, 0.944], ["O", 0.6553, 0.3209, 0.9617], ["O", 0.3182, 0.1731, 0.9627], ["O", 0.4799, 0.8356, 0.9127], ["O", 0.6802, 0.8369, 0.6379], ["O", 0.3667, 0.4287, 0.7934], ["O", 0.1861, 0.0014, 0.6854], ["Sc", 0.0082, 0.8312, 0.6662], ["O", 0.8383, 0.1653, 0.6382], ["Sc", 0.1788, 0.6425, 0.6646], ["O", 0.3191, 0.6651, 0.964], ["La", 0.8036, 0.8507, 0.9233], ["O", 0.3605, 0.2942, 0.6939], ["O", 0.4824, 0.5034, 0.9636], ["Sc", 0.3167, 0.1206, 0.7241], ["O", 0.1605, 0.5312, 0.7801], ["O", 0.5313, 0.4924, 0.6377], ["O", 0.3147, 0.501, 0.9105], ["O", 0.1384, 0.6714, 0.9152], ["La", 0.971, 0.1482, 0.8676], ["Sc", 0.0904, 0.7818, 0.8819], ["O", 0.1041, 0.1638, 0.9109], ["Sc", 0.5034, 0.3521, 0.7913], ["O", 0.1229, 0.4905, 0.6959], ["La", 0.5751, 0.3019, 0.6666], ["O", 0.007, 0.0037, 0.6385], ["O", 0.335, 0.669, 0.6373], ["O", 0.9941, 0.8189, 0.9181], ["O", 0.8477, 0.8444, 0.6867], ["O", 0.8228, 0.6624, 0.9642], ["O", 0.7226, 0.0096, 0.7069], ["La", 0.1535, 0.6576, 0.8219], ["O", 0.8808, 0.8987, 0.7662], ["Sc", 0.7464, 0.1073, 0.8019], ["Sc", 0.3476, 0.9696, 0.6681], ["O", 0.0022, 0.162, 0.6878], ["O", 0.1629, 0.8351, 0.9652], ["O", 0.6295, 0.2653, 0.898]]}, "definitions": "The barrier for holes is the channel's valence edge less the insulator's, and that for electrons is the insulator's conduction edge less the channel's. By our own rule, the glass's valence edge passes over one filled level for every 20 anions, which in oxides usually puts it 0.2 to 0.7 eV under the highest, and with nitrogen can put it further. Its conduction edge passes over up to as many empty levels that are spread over fewer than ten atoms.", "run_times": ["r²SCAN and HSE06 on the channel's crystal (8 atoms): 8 s on 16 vCPUs (Intel Xeon).", "melt, quench and vibrations of the glass with PET-MAD, 6 runs (100 atoms): 1,692 to 2,012 s each on 4 vCPUs (AMD EPYC).", "r²SCAN relaxation of the glass in the DFT code, 6 runs (100 atoms): 200 to 399 s each on 16 vCPUs (AMD EPYC, Intel Xeon).", "levels of the glass in the DFT code, once with HSE06 and twice with dielectric-dependent PBE0, 6 runs (100 atoms): 235 to 506 s each on 16 vCPUs (AMD EPYC, Intel Xeon).", "melt and quench of the insulator on the channel with PET-MAD, 10 runs (275 atoms): 928 to 2,354 s each on 16 vCPUs (AMD EPYC, Intel Xeon).", "r²SCAN relaxation of the stack in the DFT code, 10 runs (371 atoms): 235 to 701 s each on 16 vCPUs (AMD EPYC, Intel Xeon)."]}